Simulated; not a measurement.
{"formula": "C20H40N4P2", "space_group": "P-1", "property": "band gap under pressure", "method": {"name": "r²SCAN+rVV10, from cells of slightly less and more volume with the shape and atoms relaxed, at 0 K", "program": "dft", "known_error": "In our tests of r²SCAN on nine mostly stiff crystals without moments, the gap's dE/d ln V was on average 1.0 eV from the measured one and its dE/dP 7 meV per GPa, though a soft crystal's error per GPa can be many times that."}, "notes": ["Its molecules, chains or layers are only weakly bound to one another, so the modulus, and any slope per GPa, is rough.", "The remaining notes are on the crystal's structure and ground state.", "In a crystal of molecules, the gap in r²SCAN+rVV10 was typically 35 to 45% narrower than by G₀W₀ in our tests."], "caution": "Some of these results are doubtful; see the notes after them.", "structure": {"cell": {"a": 6.145, "b": 9.635, "c": 10.141, "alpha": 74.23, "beta": 73.42, "gamma": 87.35}, "sites": [["C", "2i", -0.0091, 0.0716, 0.2616], ["C", "2i", 0.0907, 0.336, 0.1517], ["C", "2i", 0.1729, 0.1899, 0.2223], ["C", "2i", 0.2, 0.6145, 0.3633], ["C", "2i", 0.2302, 0.1981, 0.3571], ["C", "2i", 0.3069, 0.7309, 0.0576], ["C", "2i", 0.3901, 0.419, 0.751], ["C", "2i", 0.4209, 0.7619, 0.9181], ["C", "2i", 0.4289, 0.6919, 0.2782], ["C", "2i", 0.5047, 0.2164, 0.6373], ["H", "2i", 0.0546, 0.6303, 0.7737], ["H", "2i", 0.0554, 0.9371, 0.8323], ["H", "2i", 0.0395, 0.3299, 0.0588], ["H", "2i", 0.0517, 0.9674, 0.3103], ["H", "2i", 0.0749, 0.2128, 0.4366], ["H", "2i", 0.0638, 0.6916, 0.3709], ["H", "2i", 0.1622, 0.9044, 0.6623], ["H", "2i", 0.1583, 0.5344, 0.3154], ["H", "2i", 0.1474, 0.6701, 0.106], ["H", "2i", 0.2268, 0.4186, 0.1159], ["H", "2i", 0.2051, 0.5577, 0.4713], ["H", "2i", 0.2224, 0.3654, 0.8008], ["H", "2i", 0.3074, 0.0991, 0.4028], ["H", "2i", 0.346, 0.2892, 0.3359], ["H", "2i", 0.3451, 0.1558, 0.6977], ["H", "2i", 0.3663, 0.7291, 0.8386], ["H", "2i", 0.3855, 0.4986, 0.6518], ["H", "2i", 0.3643, 0.8607, 0.3872], ["H", "2i", 0.4251, 0.4755, 0.8232], ["H", "2i", 0.4826, 0.2856, 0.5373], ["P", "2i", 0.3794, 0.0896, 0.9767], ["N", "2i", 0.3808, 0.1511, 0.123], ["N", "2i", 0.405, 0.7893, 0.1417]], "relaxed_in": "r²SCAN+rVV10", "starting_structure": "a measured one from the Crystallography Open Database"}, "values": {"gap_slope_with_pressure_meV_per_GPa": -31.1, "gap_slope_with_log_volume_eV": 0.34, "least_direct_gap_slope_with_log_volume_eV": 0.22, "hydrostatic_bulk_modulus_GPa": 10.8}, "ground_state": {"method": "r²SCAN+rVV10", "program": "dft", "energy_above_hull_meV_per_atom": 126, "band_gap_eV": 2.97, "magnetic_order": "none"}, "notes_on_the_results": {"notes": ["With 2% less and more volume (steps of 0.02 in ln V), and the shape and atoms relaxed, the pressure changes by +0.24 and −0.19 GPa, which is a bulk modulus of 10.8 GPa. Each 1% of volume changes a by 0.46%, b by 0.25% and c by 0.34%, and the angles too.", "The r²SCAN+rVV10 gap changes by −7 meV when squeezed and by +7 meV when stretched, so dE/d ln V is 0.34 eV and dE/dP is −31.1 meV per GPa.", "The least direct gap changes by −5 meV when squeezed and by +3 meV when stretched, so its dE/d ln V is 0.22 eV and its dE/dP is −20.2 meV per GPa.", "A slope of under 1 eV in the volume is within the method's error, so even its sign is unsure.", "The remaining notes are on the crystal's structure and ground state.", "Its volume ends 6% smaller than in the measured structure from which it began. The calculation leaves out thermal and zero-point expansion."]}, "run_times": {"this_property": ["r²SCAN+rVV10 relaxation in a fixed cell, 11 runs (66 atoms, 84 k-points): from 24 s (1 step) to 2.1 min (8 steps) on 16 vCPUs, summing to 13 min.", "r²SCAN+rVV10 single point with band energies, 3 runs (66 atoms, 16 k-points, bands at 81 k-points): 16 to 33 s each on 16 vCPUs, summing to 80 s.", "Together these used 3.9 vCPU-hours."]}}